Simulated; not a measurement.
{"formula": "FeRuRh3", "space_group": "P2_1/m", "property": "relaxed structure and formation energy", "method": {"name": "r²SCAN", "program": "dft", "known_error": "On magnetic metals in our tests, it missed measured formation enthalpies by 0.08 eV per atom and volumes by 2% on average. Its competing phases and elements may have used any of our builds. Put on one zero, their energies agreed within 0.13 meV per atom in nine of ten, but about one magnetic run in fifty ended in another state."}, "notes": ["A learned potential took the relaxation's first steps, and DFT finished it. No distortion of lower symmetry was looked for, except any that an order of spins or orbitals brings, so the crystal may be unstable against one.", "The hull is built from a list of measured and predicted phases of these elements, in the same method. Most of those were relaxed by a learned potential and then loosely by DFT, which in a few left the potential's cell as it was.", "In our tests the cohesive energies of 22 transition metals missed by 0.4 eV per atom on average, and a compound carries its elements' errors in proportion.", "The states at the Fermi level are averaged over about 0.1 eV.", "A label such as Rh1 counts that element's sites, in the structure's order.", "The formation energy is relative to ferromagnetic bcc Fe, hcp Ru and fcc Rh.", "Our list of phases has no other structure of this formula, so none was compared.", "r²SCAN puts the magnetic metals Cr, Fe and Co too low in energy beside many of their compounds, so one that has been made can seem unstable, most of all where that element is among its competing phases. In our tests, the formation energies of CoSb, Co₂P, Zr₂Co, HfCo₂, FeGe, FeSi and Cr₃Si lay about 0.1 to 0.2 eV per atom above measured ones, but those of Pt's alloys with Cr or Fe (CrPt₃, FePt, FePt₃ and Fe₃Pt) lay about as far below.", "r²SCAN can give a metal moments that are too large, or that the real one lacks, and can choose the wrong order."], "structure": {"cell": {"a": 5.944, "b": 3.777, "c": 5.994, "beta": 90.03}, "sites": [["Fe", "2e", 0.2517, 0.25, 0.2503], ["Ru", "2e", 0.8582, 0.25, 0.0524], ["Rh", "2e", 0.048, 0.25, 0.6536], ["Rh", "2e", 0.4529, 0.25, 0.8537], ["Rh", "2e", 0.6482, 0.25, 0.4474]], "relaxed_in": "r²SCAN", "before_relaxation": {"source": "a calculated one from the Alexandria database", "space_group": "P2_1/m", "cell": {"a": 5.996, "b": 3.809, "c": 6.023, "beta": 90.12}, "sites": [["Fe", "2e", 0.2495, 0.25, 0.2489], ["Ru", "2e", 0.8566, 0.25, 0.0508], ["Rh", "2e", 0.0485, 0.25, 0.6527], ["Rh", "2e", 0.4517, 0.25, 0.8545], ["Rh", "2e", 0.6475, 0.25, 0.4489]]}}, "values": {"formation_energy_eV_per_atom": -0.022, "energy_above_hull_meV_per_atom": 77, "cohesive_energy_eV_per_atom": 5.48, "band_gap_eV": 0.0, "states_at_fermi_level_per_eV_per_atom": 0.92, "unenhanced_sommerfeld_coefficient_mJ_per_K2_per_mol_of_atoms": 2.16, "density_g_per_cm3": 11.49, "volume_Å3_per_atom": 13.46, "magnetic_order": "antiferromagnetic", "kind_of_order_is_decided_in_this_method": true, "net_moment_μB_per_formula_unit": 0.0, "dimensions_of_bonding": 3, "is_polar": false, "nearest_neighbours_Å": {"Ru–Ru": 2.61, "Fe–Ru": 2.62, "Fe–Rh": 2.64, "Rh–Rh": 2.64, "Ru–Rh": 2.64}, "neighbours": {"Fe": "3 Ru (1 at 2.62 and 2 at 2.70 Å) and 9 Rh at 2.64 to 2.70 Å [cuboctahedron]", "Ru": "2 Ru at 2.61 Å, 3 Fe (1 at 2.62 and 2 at 2.70 Å) and 7 Rh at 2.64 to 2.70 Å [cuboctahedron]", "Rh1": "3 Ru at 2.64 Å, 3 Fe (2 at 2.66 and 1 at 2.70 Å) and 6 Rh (3 at 2.68, 1 at 2.69 and 2 at 2.70 Å) [cuboctahedron]", "Rh2": "6 Rh at 2.64 to 2.70 Å, 3 Fe (2 at 2.65 and 1 at 2.66 Å) and 3 Ru (1 at 2.69 and 2 at 2.70 Å) [cuboctahedron]", "Rh3": "3 Fe (1 at 2.64 and 2 at 2.68 Å), 8 Rh (2 at 2.66, 5 at 2.68 and 1 at 2.70 Å) and 1 Ru at 2.68 Å [cuboctahedron]"}, "shortest_distances_of_other_pairs_Å": {"Fe–Fe": 3.78}, "lowest_mixture_of_other_formulas": [{"formula": "RuRh", "space_group": "P-3m1", "share_of_atoms": 0.4, "formation_energy_eV_per_atom": -0.008, "structure_is_from": "Alexandria"}, {"formula": "FeRh", "space_group": "Pm-3m", "share_of_atoms": 0.333, "formation_energy_eV_per_atom": -0.235, "structure_is_from": "the Materials Project"}, {"formula": "FeRh7", "space_group": "Fm-3m", "share_of_atoms": 0.267, "formation_energy_eV_per_atom": -0.065, "structure_is_from": "Alexandria"}], "energy_above_that_mixture_meV_per_atom": 77}, "run_times": {"relaxation_and_ground_state": ["The learned potential PET-OMat, first guess at the structure, which DFT may not use (10 atoms): 10 s on 4 vCPUs (AMD EPYC).", "r²SCAN single point, 2 runs (10 atoms): 17 s (72 k-points, spin-polarised) and 18 s (240 k-points, light settings) on 4 vCPUs (Intel Xeon).", "r²SCAN single point, 18 runs (spin-polarised): from 7 s (10 atoms, 252 k-points, light settings) to 48 s (20 atoms, 330 k-points) on 16 vCPUs, summing to 5.6 min.", "r²SCAN relaxation, 4 runs (spin-polarised): from 30 s (10 atoms, 294 k-points, 6 steps) to 84 s (20 atoms, 330 k-points, 4 steps) on 16 vCPUs (Intel Xeon), summing to 3.4 min.", "r²SCAN single point with band energies (20 atoms, 330 k-points, bands at 253 k-points, spin-polarised): 2.7 min on 16 vCPUs (Intel Xeon).", "Together these used 3.2 vCPU-hours."]}}